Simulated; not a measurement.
{"formula": "AgCuAl2O4", "space_group": "P-6m2", "property": "vacancy", "of": {"defect": "Cu vacancy", "charge": 0}, "method": {"name": "r²SCAN supercell, relaxed in a fixed cell", "program": "dft", "known_error": "In 25 pure metals the vacancy's energy was 0.3 eV from the measured one on average and up to 1.1 eV off, and five vacancies other than O's in compounds with a gap were 0.2 to 1.1 eV too low; no alloy or metallic compound was checked, and of magnetic compounds only two oxides, whose O vacancies were 0.3 and 0.9 eV too high."}, "notes": ["It is in a supercell of 128 atoms that repeats every 11.5 Å.", "In the compound the chemical potential of Cu is at most its element's, and wherever it is lower, the vacancy costs less by as much.", "Only the neutral defect was calculated, though in a crystal with a gap a charged one may cost less.", "The remaining notes are on the crystal's structure and ground state.", "r²SCAN binds monovalent Cu in oxides too weakly against divalent Cu and the metal, by about 0.1 eV for each Cu atom in our test against measurement. So it makes Cu₂O unstable against CuO and Cu, though the real one is stable.", "r²SCAN puts Cu's and Ag's filled d levels too high, so such a compound's gap is typically 0.8 to 1.5 eV too narrow, and can close."], "caution": "Some of these results are doubtful; see the notes after them.", "structure": {"cell": {"a": 2.864, "c": 11.775}, "sites": [["Ag", "1a", 0, 0, 0], ["Cu", "1d", "1/3", "2/3", 0.5], ["Al", "2i", "2/3", "1/3", 0.2606], ["O", "2g", 0, 0, 0.1794], ["O", "2h", "1/3", "2/3", 0.3421]], "relaxed_in": "r²SCAN", "starting_structure": "a calculated one from the Open Quantum Materials Database"}, "values": {"formation_energy_with_its_atom_put_in_its_element_eV": 1.02, "the_same_with_no_atom_moved_eV": 1.33, "element_as": "fcc Cu (space group Fm-3m)", "change_of_net_moment_muB": null}, "ground_state": {"method": "r²SCAN", "program": "dft", "energy_above_hull_meV_per_atom": 27, "magnetic_order": "none"}, "notes_on_the_results": {"notes": ["Relaxing moves the nearest atoms: 2 O by 0.04 Å outwards.", "It has no moment in this cell, where both spins share an odd number of electrons equally, though a lone vacancy would have at least one unpaired. A state with 1.0 μB lies 0.05 eV lower in this cell. It was set aside, since it lies higher once each has its estimated correction for band filling. That estimate is rough for such a vacancy, so its moment is unsure. The crystal's gap in r²SCAN is 1.26 eV, and the vacancy leaves 1.0 holes in the valence band or near it. Electrons or holes crowd the band of so small a cell, and an estimate of that, 0.21 eV, has been taken off the energy. Even so, the vacancy's energy can lie 0.5 eV from a lone one's.", "Many real oxides, nitrides and halides trap a hole on one or two anions beside a cation's vacancy, and a functional without exact exchange tends to spread it. So such a vacancy's empty levels may lie much deeper in the gap, and nothing here shows that it is a shallow acceptor.", "A learned potential (PET-OMat) gave DFT its first guess, and found no other low minimum by pushing the atoms around this vacancy."]}, "run_times": {"this_property": ["The learned potential PET-OMat, relaxations of a supercell with a vacancy (127 atoms, 1 defect position): 2.3 min on 16 vCPUs (Intel Xeon).", "r²SCAN relaxation in a fixed cell, 3 runs (2×2×2 k-mesh): from 30 s (127 atoms, 5 steps) to 53 s (128 atoms, 5 steps) on 16 vCPUs (AMD EPYC), summing to 2.2 min.", "r²SCAN single point, 4 runs (127 atoms): from 18 s (2×2×2 k-mesh) to 56 s (3×3×3 k-mesh) on 16 vCPUs (AMD EPYC), summing to 2.7 min.", "r²SCAN single point, 2 runs (8 atoms): 6 s (128 k-points) and 7 s (432 k-points) on 4 vCPUs (AMD EPYC).", "Together these used 1.9 vCPU-hours.", "Its runs, timed or not, include those on the perfect crystal, but not any shared ones behind its element's energy."]}}